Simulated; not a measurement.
{"formula": "SbSCl9", "space_group": "R-3m", "property": "electric field gradients and quadrupole couplings", "method": {"name": "r²SCAN+rVV10", "program": "dft", "known_error": "In our tests on 74 crystals, 83 quadrupole couplings of various elements lay typically 10% from the measured ones, and within 25% four times in five, though small ones can be far off."}, "notes": ["The gradients are for atoms at rest. Vzz is the tensor's principal value of largest size. A coupling is the size of eQVzz/h, for the isotope's tabulated quadrupole moment Q (Stone, IAEA, INDC(NDS)-0833, 2021). A site's number counts its element's sites in the structure's order.", "Spin–orbit coupling is left out, which can move the gradients at and beside Sb. In our tests it moved some heavy elements' by next to nothing, and Bi's in Bi₂Se₃ by over half.", "The remaining notes are on the crystal's structure and ground state.", "In a crystal of molecules, the gap in r²SCAN+rVV10 was typically 35 to 45% narrower than by G₀W₀ in our tests."], "structure": {"cell": {"a": 10.504, "c": 18.16}, "sites": [["Sb", "3a", 0, 0, 0], ["Sb", "3b", 0, 0, 0.5], ["S", "6c", 0, 0, 0.2075], ["Cl", "18h", 0.0994, 0.9006, 0.746], ["Cl", "18h", 0.108, 0.892, 0.0754], ["Cl", "18h", 0.1074, 0.8926, 0.4242]], "relaxed_in": "r²SCAN+rVV10", "starting_structure": "a calculated one from the Materials Project"}, "values": {"sites": {"Sb1": {"Vzz_1e21_V_per_m2": -0.76, "asymmetry": 0.0, "isotope": "121Sb", "quadrupole_coupling_size_MHz": 9.93, "highest_NQR_line_MHz": 2.98}, "Sb2": {"Vzz_1e21_V_per_m2": 0.117, "asymmetry": 0.0, "isotope": "121Sb", "quadrupole_coupling_size_MHz": 1.53, "highest_NQR_line_MHz": 0.46}, "S": {"Vzz_1e21_V_per_m2": -15.9, "asymmetry": 0.0, "isotope": "33S", "quadrupole_coupling_size_MHz": 26.6, "highest_NQR_line_MHz": 13.3}, "Cl1": {"Vzz_1e21_V_per_m2": 40.0, "asymmetry": 0.04, "Vzz_axis": "towards a neighbouring S", "isotope": "35Cl", "quadrupole_coupling_size_MHz": 79.0, "highest_NQR_line_MHz": 39.5}, "Cl2": {"Vzz_1e21_V_per_m2": 23.0, "asymmetry": 0.15, "Vzz_axis": "towards a neighbouring Sb", "isotope": "35Cl", "quadrupole_coupling_size_MHz": 45.5, "highest_NQR_line_MHz": 22.8}, "Cl3": {"Vzz_1e21_V_per_m2": 24.8, "asymmetry": 0.04, "Vzz_axis": "towards a neighbouring Sb", "isotope": "35Cl", "quadrupole_coupling_size_MHz": 49.0, "highest_NQR_line_MHz": 24.5}}}, "ground_state": {"method": "r²SCAN+rVV10", "program": "dft", "energy_above_hull_meV_per_atom": 0, "magnetic_order": "none"}, "notes_on_the_results": {"notes": ["By Löwdin's projections, Cl1's p orbital along the axis of Vzz holds 1.21 electrons, and the two across it 1.90 each on average; Cl2's p orbital along the axis of Vzz holds 1.52 electrons, and the two across it 1.93 each on average; Cl3's p orbital along the axis of Vzz holds 1.53 electrons, and the two across it 1.95 each on average. These counts move charge from anions to cations, so they compare only between sites with like neighbours, and to about 0.03 electron. In our tests such counts followed large changes of a gradient, but not always those of about 10%."]}, "run_times": {"this_property": ["r²SCAN+rVV10 single point with electric field gradients (22 atoms, 72 k-points): 10 s on 16 vCPUs (AMD EPYC).", "r²SCAN+rVV10 single point (22 atoms, 72 k-points): 17 s on 16 vCPUs (AMD EPYC).", "Together these used 7.2 vCPU-minutes."]}}